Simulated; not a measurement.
{"formula": "CeZr4S8", "space_group": "R-3m", "property": "relaxed structure and formation energy", "method": {"name": "r²SCAN", "program": "dft", "known_error": "On compounds other than oxides and halides in our tests, it missed measured formation enthalpies by 0.06 eV per atom and volumes by 1.6% on average. Its competing phases and elements may have used any of our builds. Put on one zero, their energies agreed within 0.13 meV per atom in nine of ten, but about one magnetic run in fifty ended in another state."}, "notes": ["A learned potential took the relaxation's first steps, and DFT finished it. No distortion of lower symmetry was looked for, except any that an order of spins or orbitals brings, so the crystal may be unstable against one.", "The hull is built from a list of measured and predicted phases of these elements, in the same method. Most of those were relaxed by a learned potential and then loosely by DFT, which in a few left the potential's cell as it was.", "In our tests the cohesive energies of 22 transition metals missed by 0.4 eV per atom on average, and a compound carries its elements' errors in proportion.", "The states at the Fermi level are averaged over about 0.1 eV.", "A label such as Zr1 counts that element's sites, in the structure's order.", "The formation energy is relative to fcc Ce, ω-Zr (lower in r²SCAN than its usual form) and orthorhombic S₈.", "Our list of phases has no other structure of this formula, so none was compared.", "r²SCAN leaves the 4f electron of trivalent Ce at the Fermi level, which can make an insulator a metal. A partly filled 4f shell has several states in r²SCAN, and a calculation can end in one that is up to 0.1 eV per atom above the lowest.", "r²SCAN can give a metal moments that are too large, or that the real one lacks, and can choose the wrong order.", "The moment on Ce is the spin alone, without the orbital moment, which opposes the spin and is usually larger."], "caution": "Some of these results are doubtful; see the notes after them.", "structure": {"cell": {"a": 7.306, "c": 19.995}, "sites": [["Ce", "3a", 0, 0, 0], ["Zr", "3b", 0, 0, 0.5], ["Zr", "9d", 0.5, 0, 0.5], ["S", "6c", 0, 0, 0.2395], ["S", "18h", 0.1642, 0.8358, 0.5763]], "relaxed_in": "r²SCAN", "before_relaxation": {"source": "a calculated one from the Alexandria database", "space_group": "R-3m", "cell": {"a": 7.298, "c": 19.689}, "sites": [["Ce", "3a", 0, 0, 0], ["Zr", "3b", 0, 0, 0.5], ["Zr", "9d", 0.5, 0, 0.5], ["S", "6c", 0, 0, 0.2415], ["S", "18h", 0.1638, 0.8362, 0.5788]]}}, "values": {"formation_energy_eV_per_atom": -1.957, "energy_above_hull_meV_per_atom": 15, "cohesive_energy_eV_per_atom": 5.83, "band_gap_eV": 0.0, "states_at_fermi_level_per_eV_per_atom": 0.39, "unenhanced_sommerfeld_coefficient_mJ_per_K2_per_mol_of_atoms": 0.92, "density_g_per_cm3": 4.1, "volume_Å3_per_atom": 23.7, "magnetic_order": "antiferromagnetic", "kind_of_order_is_decided_in_this_method": false, "net_moment_μB_per_formula_unit": 0.0, "dimensions_of_bonding": 3, "is_polar": false, "nearest_neighbours_Å": {"Zr–S": 2.56, "Ce–S": 2.8}, "neighbours": {"Ce": "6 S at 2.80 Å [CeS₆ octahedron, angles 83 to 97°]", "Zr1": "6 S at 2.58 Å [ZrS₆ octahedron]", "Zr2": "6 S (2 at 2.56 and 4 at 2.62 Å) [ZrS₆ octahedron]", "S1": "3 Zr at 2.56 Å", "S2": "3 Zr (1 at 2.58 and 2 at 2.62 Å) and 1 Ce at 2.80 Å"}, "shortest_distances_of_other_pairs_Å": {"Zr–Zr": 3.65, "Ce–Zr": 3.94}, "lowest_mixture_of_other_formulas": [{"formula": "Zr5S8", "space_group": "R-3m", "share_of_atoms": 0.5, "formation_energy_eV_per_atom": -1.854, "structure_is_by_analogy": true}, {"formula": "Ce2ZrS5", "space_group": "Pnma", "share_of_atoms": 0.308, "formation_energy_eV_per_atom": -2.23, "structure_is_from": "the Materials Project"}, {"formula": "Zr2S3", "space_group": "C2/m", "share_of_atoms": 0.192, "formation_energy_eV_per_atom": -1.866, "structure_is_by_analogy": true}], "energy_above_that_mixture_meV_per_atom": 15}, "notes_on_the_results": {"notes": ["Through its 6 S, Ce shares edges with 6 Zr, and corners with 6 Zr. Through its 6 S, Zr1 shares edges with 6 Zr, and corners with 6 Ce. Through its 6 S, Zr2 shares edges with 2 Ce and 6 Zr.", "The relaxed crystal is itself among the listed phases, one from Alexandria.", "The magnetic order is undecided, since the lowest states are too close to rank with confidence."]}, "run_times": {"relaxation_and_ground_state": ["The learned potential PET-MAD, first guess at the structure, which DFT may not use (13 atoms): 14 s on 4 vCPUs (AMD EPYC).", "r²SCAN single point, 4 runs: from 10 s (13 atoms, 5×5×5 k-mesh, light settings) to 24 s (13 atoms, 50 k-points, spin-polarised, light settings) on 4 vCPUs (Intel Xeon), summing to 74 s.", "r²SCAN single point, 6 runs (26 atoms, spin-polarised): from 14 s (64 k-points, light settings) to 41 s (196 k-points) on 16 vCPUs (Intel Xeon), summing to 2.9 min.", "r²SCAN relaxation, 2 runs (13 atoms, spin-polarised): 56 s (5×5×5 k-mesh, 6 steps) and 3.1 min (300 k-points, 4 steps) on 16 vCPUs (Intel Xeon).", "r²SCAN single point, 4 runs (13 atoms, spin-polarised, light settings): from 55 s to 2.1 min (both of those: 50 k-points) on 4 vCPUs (Intel Xeon), summing to 5.5 min.", "r²SCAN single point, 3 runs (spin-polarised): from 33 s (13 atoms, 7×7×7 k-mesh) to 63 s (26 atoms, 64 k-points, light settings) on 16 vCPUs (Intel Xeon), summing to 2.5 min.", "r²SCAN relaxation, 2 runs (spin-polarised): 34 s (13 atoms, 135 k-points, 6 steps) and 1.8 min (26 atoms, 64 k-points, 7 steps) on 16 vCPUs (Intel Xeon).", "r²SCAN single point with band energies (26 atoms, 200 k-points, bands at 48 k-points, spin-polarised): 90 s on 16 vCPUs (Intel Xeon).", "Together these used 4.0 vCPU-hours."]}}